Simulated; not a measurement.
{"formula": "RuAl2", "space_group": "Fddd", "property": "surface energy and band edges", "of": {"face": "(0 0 1)", "termination": "RuAl2, with RuAl2 at 2.20 Å beneath it as cut"}, "method": {"name": "r²SCAN on a slab, with HSE06 for the band edges that are marked so", "program": "dft", "known_error": "In our tests on ten faces, ionisation energies were on average 0.4 eV off in HSE06 and 0.8 in r²SCAN, and up to 1.1 and 1.7 too low (MgO), and seven faces' affinities 0.3 and 0.4 eV off on average, and up to 0.9 and 1.2; the surface energy is untested."}, "notes": ["The band edges given are the crystal's own.", "The surface stress is rough: in our test on one face of a metal, it went from 0.8 to 1.9 N/m with the mesh and the thickness.", "The cut breaks 21.3 Ru–Al (2.57 Å), 10.7 Al–Al (2.60 Å) and 10.7 Ru–Ru (3.19 Å) bonds per nm², for the two new faces together.", "The slab is bare and stoichiometric. A learned potential (PET-OMat) chose its cut and starting positions, from which r²SCAN relaxed it, with its middle held. A reconstruction may have been missed.", "The remaining notes are on the crystal's structure and ground state.", "In an intermetallic compound, boride, carbide or silicide of a transition metal, the gap in r²SCAN can be too wide as well as too narrow."], "caution": "Some of these results are doubtful; see the notes after them.", "values": {"surface_energy_J_per_m2": 2.07, "ionisation_energy_eV": 4.11, "electron_affinity_eV": 3.94, "ionisation_energy_hse06_eV": 4.12, "electron_affinity_hse06_eV": 3.53, "work_function_eV": 4.56, "gap_at_face_eV": 0.0, "tensile_surface_stress_averaged_over_directions_N_per_m": 4.1, "outer_atoms_move_out_from_slab_middle_A": {"Ru": -0.07, "Al": 0.08}}, "structure": {"origin_choice": 2, "cell": {"a": 4.706, "b": 7.979, "c": 8.783}, "sites": [["Ru", "8a", 0.125, 0.125, 0.125], ["Al", "16f", 0.125, 0.454, 0.125]], "relaxed_in": "r²SCAN", "starting_structure": "a calculated one from the Materials Project", "slab": {"atoms": 36, "thickness_A": 26.3, "surface_cell": {"a": 4.63, "b": 4.63, "gamma": 118.9}}}, "ground_state": {"method": "r²SCAN", "program": "dft", "energy_above_hull_meV_per_atom": 0, "magnetic_order": "none"}, "notes_on_the_results": {"notes": ["The face has states of its own at the Fermi level. Moments or a larger reconstruction could open a gap and lower the energy.", "In the slab's middle the Fermi level lies 0.5 eV under the crystal's gap. In a thick crystal, charge would pass between the face and the inside and bend the bands, so the ionisation energy and the affinity may be too low by about as much.", "The band edges in HSE06 rest on its gap for the crystal, of 0.59 eV. In our tests on eight semiconductors of Ru or Ir, HSE06's gaps were 0.3 eV wider than measured on average, and r²SCAN's were the nearer in six.", "HSE06 was run on a mesh that is coarse for a slab with no gap, so its band edges are less sure."]}, "run_times": {"this_property": ["The learned potential PET-OMat, first guess at the structure, which DFT may not use (6 atoms): 8 s on 4 vCPUs (AMD EPYC).", "The learned potential PET-OMat, screening and relaxations of candidate slabs, 3 runs (at most 128 atoms): from 25 s (1 face) to 99 s (14 faces) on 16 vCPUs, summing to 2.9 min.", "r²SCAN relaxation in a fixed cell, 9 runs (cell with vacuum): from 22 s (24 atoms, 25 k-points, 4 steps) to 3.0 min (36 atoms, 64 k-points, 4 steps) on 16 vCPUs, summing to 12 min.", "r²SCAN single point, 7 runs (cell with vacuum): from 12 s (24 atoms, 25 k-points) to 1.8 min (36 atoms, 144 k-points) on 16 vCPUs, summing to 6.8 min.", "r²SCAN single point, 5 runs: from 15 s (24 atoms, 25 k-points, cell with vacuum) to 42 s (6 atoms, 2,376 k-points) on 4 vCPUs (AMD EPYC), summing to 2.3 min.", "HSE06 single point with band energies (6 atoms, 180 k-points, bands at 7 k-points): 33 s on 16 vCPUs (Intel Xeon).", "r²SCAN single point with band energies, 2 runs (6 atoms, bands at 1 k-point): 3 s (256 k-points) and 5 s (180 k-points) on 4 vCPUs (AMD EPYC).", "HSE06 single point, 3 runs (24 atoms, 25 k-points, cell with vacuum): 2.5 to 5.3 min each on 16 vCPUs, summing to 12 min.", "Together these used 9.3 vCPU-hours.", "These runs were for 3 cuts of its faces together."]}}